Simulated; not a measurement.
{"formula": "Ag3CrF7", "space_group": "Cm", "property": "lattice thermal conductivity", "of": {"temperature_K": 300}, "method": {"name": "the phonons' Boltzmann equation with three-phonon, four-phonon and isotope scattering but none by electrons or spins, and wave-like tunnelling between branches, on forces from r²SCAN+U", "program": "The DFT code, phono3py 4.13 and FourPhonon 1.3, with our own scripts for the force constants", "known_error": "In our tests near 300 K, some in PBEsol, crystals that were too anharmonic for this method or had imaginary modes came out at 0.3 to 4 times the measured value."}, "notes": ["The crystal is taken as perfectly ordered, and any mixing of its elements on one kind of site, as in a solid solution, would usually lower the conductivity, and greatly if their masses differ widely.", "An element's sites are numbered in the order in which the structure lists them.", "The supercells' electrons are smeared by 0.2 eV, which weakens any anomaly that comes from the Fermi surface.", "Wavevectors q are in the reciprocal axes of the conventional cell.", "The remaining notes are on the crystal's structure and ground state.", "r²SCAN+U can choose the wrong magnetic order, or give one to a crystal that really has none."], "caution": "Some of these results are doubtful; see the notes after them.", "values": {"conductivity_W_per_m_K": null}, "structure": {"cell": {"a": 7.999, "b": 7.411, "c": 5.927, "beta": 122.21}, "sites": [["Ag", "2a", 0, 0, 0], ["Ag", "4b", 0.0055, 0.2529, 0.5635], ["Cr", "2a", 0.5021, 0, 0.0587], ["F", "2a", 0.3536, 0, 0.2243], ["F", "2a", 0.6246, 0, 0.851], ["F", "2a", 0.993, 0, 0.3921], ["F", "4b", 0.1607, 0.3139, 0.2939], ["F", "4b", 0.343, 0.1926, 0.8268]], "relaxed_in": "r²SCAN+U (U = 1 eV on Cr)", "starting_structure": "a calculated one from the Alexandria database"}, "ground_state": {"method": "r²SCAN+U", "program": "dft", "energy_above_hull_meV_per_atom": 29, "magnetic_order": "ferrimagnetic"}, "notes_on_the_results": {"notes": ["The conductivity isn't settled, since at 300 K the calculated widths of its phonons are on average 17.4% of their frequencies, counting none as over 100%, and we trust this perturbation theory only up to 8%. The fitted force constants give no imaginary phonon.", "The solution itself came to 0.59 W/(m K), as a mean over directions. That and the figures below may be far off, and count as no values. In our tests, crystals that were too anharmonic mostly came out at 0.4 to 0.9 times their measured conductivities, but CuI at 4 times. The force constants were fitted to the forces in 142 randomly displaced supercells, without the long-range forces of Born charges, which need a gap.", "By direction, the solution came to 0.57 W/(m K) along a, 0.68 along b and 0.49 along c, and its principal values are 0.49, 0.62 and 0.68. The lowest lies 6° from c.", "The forces are those of the ferrimagnetic state that was calculated, at 0 K. Heat that the spins carry is left out, and so is their scattering of phonons. That scattering would lower the lattice's part, above all where the spins are disordered. In r²SCAN+U the crystal has no gap, or one of under 0.1 eV. Heat that electrons carry, which is most of a good metal's, is left out, and so is their scattering of phonons. In our test, InAs, InSb and black phosphorus, whose calculated gaps are under 0.1 eV, came within 13% of their measured conductivities. Cu, TiC and θ-TaN came within 15% of the lattice's part in published calculations that have that scattering, but W was 4 times as high. Al was about 2 to 3.5 times as high as published even without it. TiN, HfN, TaC and NbC, which were checked for their high values, were 4 to 9 times as high as published lattice parts.", "The heat capacity is 2.71 MJ/(m³ K). In displacements as large as classical thermal motion's, the cubic forces are 23% of the harmonic ones. The strongest bonds set that figure, which says little of a loosely held atom. Over all the modes, most of which carry little heat, the phonons' widths are on average 17.4% of their frequencies. Four-phonon collisions make 27% of the scattering of those that carry the heat.", "Half of the heat is carried by phonons below 37 cm⁻¹, and nine tenths below 332, in a spectrum that reaches 525 and whose widest gap runs from 333 to 369. Half is carried by free paths of over 0.93 nm, in modes that hold 1.6% of the heat capacity. Half is carried by phonons that are faster than 1.3 km/s, and half by those that live longer than 0.68 ps. These medians follow whichever modes still carry the heat, so more scattering can raise them.", "By frequency, in steps of 50 cm⁻¹ from zero, the shares of the heat are 57, 16, 7, 3, 2, 3, 1, 0, 4 and 2%, with 3% above 500. By branch, counted from the lowest at each wavevector, the first 6 carry 20, 28, 10, 3, 5 and 2%, and the other 27 together 33%.", "These are the 8 modes with the largest shares of the heat on this mesh of 882 wavevectors, each with its number of equivalent wavevectors, its frequency, speed and lifetime, and their joint share: branch 2 at q = (0, 1/7, 0), ×2, 12 cm⁻¹, 1.9 km/s, 13 ps, 2.8%; branch 1 at q = (1/7, 0, 0), ×2, 11 cm⁻¹, 1.5 km/s, 15 ps, 2.2%; branch 1 at q = (1/7, 0, −1/9), ×2, 12 cm⁻¹, 2.1 km/s, 7.8 ps, 2.1%; branch 2 at q = (1/7, 0, −1/9), ×2, 13 cm⁻¹, 1.8 km/s, 9.7 ps, 1.9%; branch 2 at q = (0, 1/7, 1/9), ×4, 19 cm⁻¹, 1.9 km/s, 4.8 ps, 1.8%; branch 2 at q = (0, 0, 1/9), ×2, 14 cm⁻¹, 1.8 km/s, 8.6 ps, 1.8%; branch 2 at q = (1/7, 1/7, −1/9), ×4, 16 cm⁻¹, 1.7 km/s, 5.8 ps, 1.8%; branch 2 at q = (1/7, 0, 0), ×2, 11 cm⁻¹, 1.6 km/s, 11 ps, 1.8%. The modes nearest Γ also stand for the longer waves that the mesh misses, so their shares, and those of the lowest frequencies, depend on the mesh. The four-phonon rates are sampled at random, so the lifetime and share of a mode that is scattered mostly that way can be far off.", "It would be 14% higher without four-phonon scattering, the same with one isotope of each element, and the same by relaxation times, which treat every collision as resisting the flow. Tunnelling between modes gives 69% of it, or 0.41 W/(m K), which is left out of the shares of the heat above. Our own correction for the longest sound waves, which phono3py's mesh samples poorly, gives 4% of the conductivity. In grains of 100 nm, whose walls scatter every phonon, it is 0.58 W/(m K), or 98% as much. That includes 0.41 W/(m K) of tunnelling, which was calculated again with the walls' scattering added to the modes' widths. Of the heat in those grains, tunnelling aside, half is carried below 41 cm⁻¹ and nine tenths below 400, and the lowest three branches carry 55%. With tunnelling, the conductivity within such a grain is 0.56 W/(m K) along a, 0.67 along b and 0.48 along c. Tunnelling isn't calculated again for the mean values without four-phonon scattering and with one isotope of each element, but is held at 0.41 W/(m K).", "By the fitted force constants, the lowest optical mode at Γ is 49 cm⁻¹, moving the atoms mostly along b, with 78% of its kinetic energy on Ag (54% on Ag1 and 24% on Ag2) and 22% on F (13% on F4); and the lowest mode of the waves that double the cell, at q = (0, 0, 1/2), is 24 cm⁻¹, with 53% of its kinetic energy on F (30% on F4 and 11% on F5) and 45% on Ag (41% on Ag2). Under 40 cm⁻¹ the fit can be off by tens of cm⁻¹, and can hide a weak instability. A mode can be low because its atoms are heavy, so these shares needn't show which atom is held most loosely.", "At 300 K its phonons are strongly damped. Heat then also shifts their frequencies, which is left out, and can change the value by a third or more.", "A separate calculation of its harmonic spectrum, by frozen waves, found no imaginary mode at its own wavevectors.", "The remaining notes are on the crystal's structure and ground state.", "Another structure of this formula, one built by analogy with a form of Ag₂NiCrF₇, in space group Cmmm, lies 29 meV per atom below the crystal.", "The ground state's Fermi level lies about 0.2 eV below a gap of about 1.9 eV, with 1 hole between them for every 11 atoms.", "The crystal comes out as a metal with its U, which suits insulators: a U favours moments, and an order of charges or orbitals that would open a gap can be missed."]}, "run_times": {"this_property": ["Drawing of randomly displaced supercells: 2 s on 4 vCPUs (AMD EPYC).", "r²SCAN+U single point, 146 runs (spin-polarised): from 34 s (33 atoms, 40 k-points) to 3.9 min (33 atoms, 60 k-points) on 16 vCPUs, summing to 3.0 h.", "phono3py and FourPhonon, phonon Boltzmann transport with three-phonon scattering and randomly sampled four-phonon processes, after a fit of force constants to given forces (11 atoms, 882 three-phonon q-points): 6.0 min on 16 vCPUs (AMD EPYC).", "Together these used 49 vCPU-hours."]}}